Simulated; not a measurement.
{"series": "Guests put into the same voids of amorphous Ta₇₅Si₂₅, in which only the guest changes", "guest": "Ir", "host": "amorphous Ta₇₅Si₂₅", "what": "One extra Ir atom, put in turn into each cell's roomiest void and the roomiest that lies 4.5 Å or more from that, and the lowest way that was found out of the place in which it comes to rest. That can be the site of a host atom, which it has pushed away. These are single hops, often uphill or with neighbours moving too, and not a path across the film.", "method": "Plane-wave PAW DFT in our DFT code, in neutral cells at the host's own lattice, with a Gaussian smearing of 0.1 eV and no vibrational terms. r²SCAN relaxed the atoms to about 0.025 eV/Å, and ran climbing-image elastic bands to 0.06, at the one k-point (¼, ¼, ¼) and without the program's default test that a top has only one unstable direction. Its energies are single points with a search for lower electronic states, on a shifted 2×2×2 mesh, with a smooth cutoff centred on 570 eV, and are extrapolated to no smearing. PBEsol and RPBE have the same structures, scaled to the host's volume in that functional, with no relaxation or search of their own, so a very low barrier can come out negative. They start from r²SCAN's state, or for a foreign guest from V to Ni afresh, with a moment on it.", "search": "The learned potential PET-MAD-S 1.6 let the guest fall, up to six times, to any lower state that it found within 2 Å or behind a barrier under 0.3 eV. It then pulled it in up to 16 directions until it rested in a well 2 Å or more away, and relaxed up to six of those paths. r²SCAN ran up to four of the lowest. From r²SCAN's start, another learned potential then made bands to up to 32 points around the guest, and r²SCAN ran up to three of the lowest. Where r²SCAN met a lower start, both searches proposed again from there, for up to six rounds in all. r²SCAN's lowest band from the last start that moves the guest 1.8 Å or more is given, with any that ends in a well preferred. In 1 of the voids a like guest's result pointed to a much lower path or site, so its path, or its whole structure with this guest in its place, was tried too, with more rounds from any lower start. ", "definitions": "The solution energy is the cell's with the guest, less the host's and that of an atom of the guest's element. Where the host relaxed to a lower state once the guest was taken out, that state is the reference (host_settled_by_eV). The barrier is the path's top over its start, and the top over the element is the sum of those two. Any settling of the glass along the path counts in its top and end. An element's reference is its crystal, relaxed in each functional: face-centred cubic Ir. A rate is (kT/h) exp(−barrier/kT), with that prefactor assumed, for a guest that is already at the start. It ignores the hop back, and so is no rate of diffusion. Neighbours lie within 0.45 Å of the sum of the two covalent radii. Charges and volumes are Bader's, and are null where the program warned of unstable basins at or beside the guest, and for Be, whose charges proved erratic. Moments are Hirshfeld's, and in a host that is otherwise no magnet a small one on the cell alone may be an artefact. atoms_near lists those within 3.6 Å of the guest, by their x, y and z from it in Å. band is at the one k-point, and gives each image's distance of the guest from its start in Å, and its energy in eV. Of the other bands, an unfinished one was usually stopped as too high, so its top is no saddle, and one to no well ends under 0.05 eV below its top. band's_warnings are the program's own codes. estimated_change_at_a_relaxed_volume_eV comes from the pressures and the bulk modulus, and isn't included in any value.", "lab_check": "This missed its check. It rests on three loose measurements of Cu's activation energy, with a mark of 25% on average. The last probably includes the energy of solution, and our mean top over the element is 58% under it. We found no value that we could use for amorphous Ta–N, Ta–Si–N, Ti–Si–N, W–N or a carbide. In 32 scored cases in metallic glasses the same barrier was on average 53% off, and too low in all. So these single hops' barriers and rates shouldn't be taken for those of long-range diffusion. No solution energy was checked.", "known_errors": "Sites differ, so in nitrides and carbides a case's mean solution energy has a standard error of about 0.24 eV (34% of its typical size), and its mean barrier one of 0.23 eV (18%). In other hosts those are 0.16 eV (26%) and 0.18 eV (16%). A missed path leaves a barrier too high, and a missed site leaves a solution energy too high and usually its barrier too low. A settling of the glass that no run exposed counts as binding, and leaves a solution energy too low. The later rounds of the search lowered the first round's top by over 0.1 eV in 161 of 791 voids. In 5% of hops the motion across the top is chiefly the host's, so the barrier of the guest's own step may differ. In 15 cases, a search twice as hard from another seed moved 90 solution energies by a mean of 0.24 eV (31% of their mean size): 22 down and 14 up by over 0.1 eV, and at worst by 2.0. It moved 88 barriers by a mean of 0.29 eV (22% of their mean size): 22 down and 24 up by over 0.1 eV, and at worst by 2.5. It moved those 15 cases' mean barriers by a mean of 0.16 eV (12% of their mean size). Going from the one k-point to the mesh moved 1309 barriers of voids and vacancies by a mean of 0.05 eV (5% of their mean size), and a 3×3×3 mesh then moved 16 voids' barriers by a mean of 0.02 eV (1% of their mean size). VASP's r²SCAN, on the same structures, differed from 23 barriers by a mean of 0.005 eV (0.5% of their mean size). The test of a top's order left 13 voids' barriers unchanged, 12 of them in metallic glasses. Three more, in trial cells of nitrides, gave no comparison, as the repeat found a lower start. No larger cell was tried.", "the_host": {"cells": "3 periodic cells with no surface, chosen from four or five for a low energy and no strong Bragg peak, though so small a cell can be partly ordered or demixed. Learned potentials quenched them from the melt (NEP89, under 1 GPa, at about 4 and 60 K/ps). The learned PET-MAD-S 1.6 annealed each briefly and kept whichever of 770 or more local disturbances, swaps of unlike atoms among them, lowered it, and r²SCAN relaxed it to about zero stress. Such a glass can still settle further, and a deposited film can be more porous, less pure or crystalline.", "atoms_in_a_cell": {"Si": 25, "Ta": 75}, "in_r²SCAN_without_spin": {"density_g_cm3": 13.92, "one_cell's_rough_bulk_modulus_GPa": 210, "states_at_the_Fermi_level_per_eV_and_atom": 0.59, "mean_Bader_charges_e": {"Si": -1.31, "Ta": 0.44}}}, "over_the_voids": {"solution_energy_eV": {"count": 6, "mean": {"r²SCAN": -0.2, "PBEsol": -0.11, "RPBE": -0.18}, "r²SCAN's_range": [-0.58, 0.18], "r²SCAN's_standard_error": 0.13, "methods'_agreement_beyond_0.05_eV": {"on_each_member's_sign": {"agree": 5, "disagree": 0, "too_close_to_tell": 1}, "on_each_pair's_order": {"agree": 14, "disagree": 0, "too_close_to_tell": 1}}}, "barrier_eV": {"count": 6, "mean": {"PBEsol": 1.1, "RPBE": 1.05}, "r²SCAN's_range": [0.37], "r²SCAN's_standard_error": 0.2, "methods'_agreement_beyond_0.05_eV": {"on_each_member's_sign": {"agree": 6, "disagree": 0}, "on_each_pair's_order": {"agree": 14, "disagree": 0, "too_close_to_tell": 1}}}, "top_over_the_element_eV": {"count": 6, "mean": {"PBEsol": 0.99, "RPBE": 0.86}, "r²SCAN's_range": [0.55], "r²SCAN's_standard_error": 0.13, "methods'_agreement_beyond_0.05_eV": {"on_each_member's_sign": {"agree": 6, "disagree": 0}, "on_each_pair's_order": {"agree": 14, "disagree": 1}}}}, "voids": [{"cell": 1, "solution_energy_eV": {"r²SCAN": 0.18, "PBEsol": 0.22, "RPBE": 0.16}, "barrier_eV": {"r²SCAN": 0.37, "PBEsol": 0.36, "RPBE": 0.33}, "top_over_the_element_eV": {"r²SCAN": 0.55, "PBEsol": 0.58, "RPBE": 0.5}, "end_over_start_eV": {"r²SCAN": 0.01, "PBEsol": 0.08, "RPBE": 0.02}, "log10_of_the_hop's_rate_per_s": {"100 °C": {"r²SCAN": 7.9, "PBEsol": 8.0, "RPBE": 8.4, "spread": 0.5}, "400 °C": {"r²SCAN": 10.4, "PBEsol": 10.4, "RPBE": 10.6, "spread": 0.2}}, "in_r²SCAN": {"start's_distance_from_the_void_Å": 1.5, "at_the_start": {"neighbours": {"Si": {"count": 2, "shortest_Å": 2.47, "mean_Å": 2.59}, "Ta": {"count": 10, "shortest_Å": 2.45, "mean_Å": 2.92}}, "charge_e": -1.76, "volume_Å³": 20.7, "moment_μB": 0.0}, "host_atoms_displaced_over_1_Å_at_the_start": {}, "rise_in_the_cell's_pressure_on_insertion_GPa": 2.07, "estimated_change_at_a_relaxed_volume_eV": {"solution_energy": -0.11, "barrier": -0.01}, "at_the_top": {"neighbours": {"Si": {"count": 2, "shortest_Å": 2.41, "mean_Å": 2.57}, "Ta": {"count": 8, "shortest_Å": 2.44, "mean_Å": 2.8}}, "charge_e": -1.84, "volume_Å³": 20.5, "moment_μB": 0.0, "atoms_near": "Si 0.63 1.80 1.48; Ta -0.61 -0.80 2.22; Ta 2.20 0.99 -0.76; Ta -0.29 -0.42 -2.51; Ta -2.06 -1.72 -0.31; Si -2.21 0.94 -1.27; Ta 0.47 -2.74 -0.65; Ta -1.97 1.73 1.24; Ta -0.18 2.79 -0.98; Si 2.15 -1.26 -1.72; Ta 2.57 0.26 2.30"}, "moving_most_across_the_top": "the guest", "at_the_end": {"neighbours": {"Si": {"count": 2, "shortest_Å": 2.33, "mean_Å": 2.62}, "Ta": {"count": 10, "shortest_Å": 2.46, "mean_Å": 2.94}}, "charge_e": -2.0, "volume_Å³": 21.3, "moment_μB": 0.0}, "jump_Å": 1.81, "neighbours_left_behind": 4, "other_atoms_that_moved_over_1_Å": [], "band": [[0.0, 0.0], [0.3, 0.22], [0.8, 0.39], [1.1, 0.34], [1.4, 0.29], [1.5, 0.28], [1.7, 0.15], [1.8, 0.1]], "other_bands'_tops_eV": ["0.87", "0.47 (to no well)", "0.47 (to no well)", "1.87 (unfinished)", "2.50 (unfinished)"], "moved_with_spin": false, "rise_in_the_cell's_pressure_from_start_to_top_GPa": 0.07}}, {"cell": 1, "solution_energy_eV": {"r²SCAN": -0.36, "PBEsol": -0.25, "RPBE": -0.4}, "end_over_start_eV": {"PBEsol": 0.01, "RPBE": 0.13}, "log10_of_the_hop's_rate_per_s": {"100 °C": {"r²SCAN": -11.3, "PBEsol": -10.6, "RPBE": -10.0, "spread": 1.3}, "400 °C": {"r²SCAN": -0.3, "PBEsol": 0.1, "RPBE": 0.5, "spread": 0.8}}, "in_r²SCAN": {"start's_distance_from_the_void_Å": 1.0, "at_the_start": {"neighbours": {"Si": {"count": 3, "shortest_Å": 2.3, "mean_Å": 2.49}, "Ta": {"count": 8, "shortest_Å": 2.53, "mean_Å": 2.88}}, "charge_e": -2.02, "volume_Å³": 20.8, "moment_μB": 0.0, "atoms_near": "Si 0.68 1.30 1.77; Si -0.37 -1.87 -1.61; Ta -1.64 -1.76 0.79; Ta 1.64 0.20 -2.00; Ta -0.43 2.60 -0.36; Si -2.58 0.60 -0.27; Ta 2.53 -0.80 0.69; Ta 0.43 -1.12 2.63; Ta -1.31 0.30 -2.75; Ta -1.98 0.92 2.21; Ta 2.41 2.47 0.10"}, "host_atoms_displaced_over_1_Å_at_the_start": {}, "rise_in_the_cell's_pressure_on_insertion_GPa": 2.01, "estimated_change_at_a_relaxed_volume_eV": {"solution_energy": -0.1, "barrier": -0.05}, "at_the_top": {"neighbours": {"Si": {"count": 2, "shortest_Å": 2.34, "mean_Å": 2.4}, "Ta": {"count": 6, "shortest_Å": 2.47, "mean_Å": 2.7}}, "charge_e": -1.92, "volume_Å³": 21.2, "moment_μB": 0.0, "atoms_near": "Si -1.41 -0.99 -1.59; Si 0.02 2.09 1.30; Ta 0.83 1.36 -1.88; Ta 2.24 0.28 1.12; Ta -2.30 -0.57 0.88; Ta 0.37 -2.62 -0.09; Ta -0.34 0.14 2.94; Ta 2.00 -1.19 -2.01; Si 2.83 -2.17 0.50"}, "moving_most_across_the_top": "the guest", "at_the_end": {"neighbours": {"Si": {"count": 2, "shortest_Å": 2.38, "mean_Å": 2.67}, "Ta": {"count": 9, "shortest_Å": 2.51, "mean_Å": 2.85}}, "charge_e": -1.82, "volume_Å³": 20.5, "moment_μB": 0.0}, "jump_Å": 2.21, "neighbours_left_behind": 6, "other_atoms_that_moved_over_1_Å": ["Ta 1.1"], "band": [[0.0, 0.0], [0.1, 0.18], [0.2, 0.47], [0.7, 1.27], [1.2, 1.93], [1.8, 1.03], [2.1, 0.44], [2.2, 0.27]], "other_bands'_tops_eV": ["1.94", "1.94", "2.16", "2.71 (unfinished)"], "moved_with_spin": false, "rise_in_the_cell's_pressure_from_start_to_top_GPa": 0.44}}, {"cell": 2, "solution_energy_eV": {"r²SCAN": -0.49, "PBEsol": -0.4, "RPBE": -0.46}, "barrier_eV": {"r²SCAN": 1.21, "PBEsol": 1.17, "RPBE": 1.08}, "top_over_the_element_eV": {"r²SCAN": 0.71, "PBEsol": 0.77, "RPBE": 0.62}, "end_over_start_eV": {"r²SCAN": 0.28, "PBEsol": 0.36, "RPBE": 0.32}, "log10_of_the_hop's_rate_per_s": {"100 °C": {"r²SCAN": -3.4, "PBEsol": -2.9, "RPBE": -1.7, "spread": 1.7}, "400 °C": {"r²SCAN": 4.1, "PBEsol": 4.4, "RPBE": 5.0, "spread": 0.9}}, "host_settled_by_eV": {"r²SCAN": 0.09}, "in_r²SCAN": {"start's_distance_from_the_void_Å": 0.5, "at_the_start": {"neighbours": {"Si": {"count": 4, "shortest_Å": 2.34, "mean_Å": 2.53}, "Ta": {"count": 7, "shortest_Å": 2.52, "mean_Å": 2.89}}, "charge_e": -1.94, "volume_Å³": 20.3, "moment_μB": 0.0}, "host_atoms_displaced_over_1_Å_at_the_start": {}, "rise_in_the_cell's_pressure_on_insertion_GPa": 1.78, "estimated_change_at_a_relaxed_volume_eV": {"solution_energy": -0.09, "barrier": -0.02}, "at_the_top": {"neighbours": {"Si": {"count": 3, "shortest_Å": 2.38, "mean_Å": 2.5}, "Ta": {"count": 8, "shortest_Å": 2.49, "mean_Å": 2.93}}, "charge_e": -1.91, "volume_Å³": 21.3, "moment_μB": 0.0, "atoms_near": "Si 0.56 2.31 -0.14; Si 0.96 -1.19 -1.91; Ta 1.88 -1.40 0.85; Ta -1.90 1.66 0.83; Ta -1.28 0.44 -2.29; Si -2.57 -0.63 -0.33; Ta -1.38 -1.33 1.93; Ta 1.48 1.42 -2.24; Ta 0.45 0.71 2.97; Ta 2.82 1.67 0.85; Ta -1.30 -3.02 -0.88"}, "moving_most_across_the_top": "Si, 2.4 Å from the guest", "at_the_end": {"neighbours": {"Si": {"count": 2, "shortest_Å": 2.46, "mean_Å": 2.56}, "Ta": {"count": 9, "shortest_Å": 2.56, "mean_Å": 2.93}}, "charge_e": -1.7, "volume_Å³": 21.5, "moment_μB": 0.0}, "jump_Å": 2.19, "neighbours_left_behind": 5, "other_atoms_that_moved_over_1_Å": ["Si 2.4"], "band": [[0.0, 0.0], [0.3, 0.34], [0.9, 0.79], [1.1, 1.02], [1.4, 1.2], [1.7, 0.98], [2.0, 0.51], [2.2, 0.21]], "other_bands'_tops_eV": ["2.27 (unfinished)", "2.30 (unfinished)", "2.37 (unfinished)"], "moved_with_spin": false, "rise_in_the_cell's_pressure_from_start_to_top_GPa": 0.2}}, {"cell": 2, "solution_energy_eV": {"r²SCAN": 0.12, "PBEsol": 0.21, "RPBE": 0.14}, "barrier_eV": {"r²SCAN": 1.04, "PBEsol": 1.14, "RPBE": 0.97}, "top_over_the_element_eV": {"r²SCAN": 1.16, "PBEsol": 1.35, "RPBE": 1.11}, "end_over_start_eV": {"r²SCAN": 0.49, "PBEsol": 0.54, "RPBE": 0.5}, "log10_of_the_hop's_rate_per_s": {"100 °C": {"r²SCAN": -1.2, "PBEsol": -2.5, "RPBE": -0.2, "spread": 2.3}, "400 °C": {"r²SCAN": 5.4, "PBEsol": 4.6, "RPBE": 5.9, "spread": 1.3}}, "host_settled_by_eV": {"r²SCAN": 0.09}, "in_r²SCAN": {"start's_distance_from_the_void_Å": 0.8, "at_the_start": {"neighbours": {"Si": {"count": 3, "shortest_Å": 2.31, "mean_Å": 2.45}, "Ta": {"count": 8, "shortest_Å": 2.47, "mean_Å": 2.89}}, "charge_e": -2.08, "volume_Å³": 20.9, "moment_μB": 0.0}, "host_atoms_displaced_over_1_Å_at_the_start": {}, "rise_in_the_cell's_pressure_on_insertion_GPa": 1.99, "estimated_change_at_a_relaxed_volume_eV": {"solution_energy": -0.11, "barrier": -0.04}, "at_the_top": {"neighbours": {"Si": {"count": 2, "shortest_Å": 2.28, "mean_Å": 2.3}, "Ta": {"count": 8, "shortest_Å": 2.44, "mean_Å": 2.88}}, "charge_e": -2.24, "volume_Å³": 21.7, "moment_μB": 0.0}, "moving_most_across_the_top": "the guest", "at_the_end": {"neighbours": {"Si": {"count": 2, "shortest_Å": 2.42, "mean_Å": 2.48}, "Ta": {"count": 10, "shortest_Å": 2.56, "mean_Å": 2.98}}, "charge_e": -1.86, "volume_Å³": 22.2, "moment_μB": 0.0}, "jump_Å": 2.2, "neighbours_left_behind": 4, "other_atoms_that_moved_over_1_Å": ["Ta 1.8", "Si 1.5"], "band": [[0.0, 0.0], [0.0, 0.12], [0.2, 0.24], [0.6, 0.75], [1.1], [1.4, 0.91], [1.6, 0.61], [1.7, 0.74], [2.0, 0.77], [2.1, 0.85], [2.2, 0.56]], "other_bands'_tops_eV": ["1.15", "1.30", "1.46", "1.30 (unfinished)", "1.39 (unfinished)", "1.48 (unfinished)"], "moved_with_spin": false, "rise_in_the_cell's_pressure_from_start_to_top_GPa": 0.37}}, {"cell": 3, "solution_energy_eV": {"r²SCAN": -0.04, "PBEsol": 0.09, "RPBE": 0.04}, "barrier_eV": {"r²SCAN": 0.87, "PBEsol": 0.81, "RPBE": 0.85}, "top_over_the_element_eV": {"r²SCAN": 0.83, "PBEsol": 0.89, "RPBE": 0.89}, "end_over_start_eV": {"r²SCAN": -0.96, "PBEsol": -0.92, "RPBE": -0.95}, "log10_of_the_hop's_rate_per_s": {"100 °C": {"r²SCAN": 1.1, "PBEsol": 2.0, "RPBE": 1.5, "spread": 0.9}, "400 °C": {"r²SCAN": 6.6, "PBEsol": 7.1, "RPBE": 6.8, "spread": 0.5}}, "in_r²SCAN": {"start's_distance_from_the_void_Å": 1.0, "at_the_start": {"neighbours": {"Ta": {"count": 9, "shortest_Å": 2.45, "mean_Å": 2.76}}, "charge_e": -2.06, "volume_Å³": 21.9, "moment_μB": 0.0}, "host_atoms_displaced_over_1_Å_at_the_start": {"Ta": 1}, "rise_in_the_cell's_pressure_on_insertion_GPa": 2.01, "estimated_change_at_a_relaxed_volume_eV": {"solution_energy": -0.11, "barrier": -0.01}, "at_the_top": {"neighbours": {"Ta": {"count": 10, "shortest_Å": 2.46, "mean_Å": 2.9}}, "charge_e": -1.91, "volume_Å³": 22.7, "moment_μB": 0.0, "atoms_near": "Ta -1.82 -1.60 -0.44; Ta 1.51 -2.04 -0.07; Ta 1.36 2.16 0.29; Ta 1.33 -0.09 2.22; Ta -0.72 1.56 -1.99; Ta -1.60 2.13 0.93; Ta -0.05 -1.17 -2.82; Ta 2.37 0.30 -2.28; Si 3.33 0.27 0.20; Ta -2.84 -0.79 1.88; Ta -0.56 -2.99 1.81; Si -2.43 -0.39 -2.58"}, "moving_most_across_the_top": "the guest", "at_the_end": {"neighbours": {"Si": {"count": 1, "shortest_Å": 2.93, "mean_Å": 2.93}, "Ta": {"count": 10, "shortest_Å": 2.51, "mean_Å": 2.83}}, "charge_e": -1.96, "volume_Å³": 21.6, "moment_μB": 0.0}, "jump_Å": 2.44, "neighbours_left_behind": 3, "other_atoms_that_moved_over_1_Å": [], "band": [[0.0, 0.0], [0.1, 0.34], [0.1, 0.83], [0.4, 0.96], [1.1, 0.7], [1.7, -0.19], [2.1, -0.72], [2.3, -0.54], [2.5, -0.86], [2.5, -0.97], [2.4, -1.05]], "other_bands'_tops_eV": ["0.96", "0.96", "0.96", "1.07 (unfinished)", "1.39 (unfinished)", "1.71 (unfinished)"], "moved_with_spin": false, "rise_in_the_cell's_pressure_from_start_to_top_GPa": 0.14}}, {"cell": 3, "solution_energy_eV": {"r²SCAN": -0.58, "PBEsol": -0.52, "RPBE": -0.57}, "barrier_eV": {"r²SCAN": 1.47, "PBEsol": 1.39, "RPBE": 1.35}, "top_over_the_element_eV": {"r²SCAN": 0.89, "PBEsol": 0.87, "RPBE": 0.77}, "end_over_start_eV": {"r²SCAN": -0.48, "PBEsol": -0.42, "RPBE": -0.45}, "log10_of_the_hop's_rate_per_s": {"100 °C": {"r²SCAN": -7.0, "PBEsol": -5.9, "RPBE": -5.3, "spread": 1.7}, "400 °C": {"r²SCAN": 2.1, "PBEsol": 2.7, "RPBE": 3.1, "spread": 1.0}}, "in_r²SCAN": {"start's_distance_from_the_void_Å": 1.0, "at_the_start": {"neighbours": {"Si": {"count": 2, "shortest_Å": 2.35, "mean_Å": 2.39}, "Ta": {"count": 8, "shortest_Å": 2.59, "mean_Å": 2.76}}, "charge_e": -2.28, "volume_Å³": 21.2, "moment_μB": 0.0}, "host_atoms_displaced_over_1_Å_at_the_start": {"Si": 1, "Ta": 2}, "rise_in_the_cell's_pressure_on_insertion_GPa": 2.04, "estimated_change_at_a_relaxed_volume_eV": {"solution_energy": -0.11, "barrier": 0.0}, "at_the_top": {"neighbours": {"Si": {"count": 1, "shortest_Å": 2.48, "mean_Å": 2.48}, "Ta": {"count": 9, "shortest_Å": 2.54, "mean_Å": 2.88}}, "charge_e": -1.76, "volume_Å³": 21.5, "moment_μB": 0.0}, "moving_most_across_the_top": "Si, 2.5 Å from the guest", "at_the_end": {"neighbours": {"Si": {"count": 1, "shortest_Å": 2.47, "mean_Å": 2.47}, "Ta": {"count": 9, "shortest_Å": 2.57, "mean_Å": 2.74}}, "charge_e": -2.05, "volume_Å³": 21.3, "moment_μB": 0.0}, "jump_Å": 2.2, "neighbours_left_behind": 4, "other_atoms_that_moved_over_1_Å": ["Si 2.4", "Ta 1.5", "Ta 1.4", "Si 1.3"], "band": [[0.0, 0.0], [0.1, 0.04], [0.1, 0.15], [0.1, 0.37], [0.3, 1.18], [0.6, 1.34], [0.9, 1.55], [1.2], [1.6, 1.33], [2.1, 0.03], [2.2, -0.37]], "other_bands'_tops_eV": ["3.46 (unfinished)", "3.67 (unfinished)", "3.81 (unfinished)", "2.38 (unfinished)"], "moved_with_spin": false, "rise_in_the_cell's_pressure_from_start_to_top_GPa": 0.01}}], "run_times": ["a search for paths on the learned potential PET-MAD-S 1.6 (101 atoms): 5,187 s on 16 vCPUs (AMD EPYC).", "r²SCAN relaxations and elastic bands in our DFT code, for a guest in a void, 16 runs (101 atoms): 37 to 152 s each on one H200.", "searches for saddles and their ends with a learned potential, and not DFT, 6 runs (101 atoms): 41 to 103 s each on one shared H100.", "a search for paths on the learned potential PET-MAD-S 1.6, 4 runs (101 atoms): 1,578 to 1,755 s each on 4 vCPUs (AMD EPYC).", "r²SCAN relaxations and elastic bands in our DFT code, for a guest in a void, 2 runs (101 atoms): 36 to 60 s each on one H100.", "searches for lower electronic states, and single points in r²SCAN, PBEsol and RPBE, in our DFT code (101 atoms): 159 s on one H100.", "searches for lower electronic states, and single points in r²SCAN, PBEsol and RPBE, in our DFT code, 7 runs (100 to 101 atoms): 53 to 156 s each on one H200.", "r²SCAN relaxation of an element's crystal in our DFT code (1 atoms): 9 s on 8 vCPUs (AMD EPYC).", "PBEsol relaxation of an element's crystal in our DFT code (1 atoms): 7 s on 8 vCPUs (AMD EPYC).", "RPBE relaxation of an element's crystal in our DFT code (1 atoms): 7 s on 8 vCPUs (AMD EPYC).", "searches for lower electronic states, and single points in r²SCAN, PBEsol and RPBE, in our DFT code, 3 runs (100 atoms): 1,861 to 2,040 s each on 16 vCPUs (AMD EPYC)."]}